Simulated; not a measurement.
{"formula": "TaGeAs", "space_group": "P4/nmm", "property": "optical response and colour of a metal", "method": {"name": "r²SCAN", "program": "dft", "known_error": "In our tests on 21 metals, its reflectance near 633 nm missed the measured one by 4 percentage points in the median, but by 19 to 28 in copper, TiN and AuAl₂, and in an earlier test by 38 in VN."}, "notes": ["The spectrum is that of independent particles, without local fields or spin–orbit coupling. The free electrons' damping isn't calculated, but taken as 0.1 eV. The transitions between bands are smeared by 0.1 eV, and their lifetimes, which would smooth peaks and dips, are left out.", "A reflectance is a flat surface's at normal incidence, and the colour is that of its mirror reflection in daylight. They and ε are means over polarisations. The film is free-standing and has that mean ε, and the sunlight is AM1.5G. The sphere is far smaller than the wavelength, and a value for a range is a mean over photon energy.", "The lowest plasmon is taken as the first energy at which ε₁ rises through zero with an ε₂ under 2, or under 5 if that zero is sharp. The strongest peak of energy loss can lie far higher. Over 8 eV ε₁ often grazes zero, so the plasmon can be many eV wide, and another zero could have counted. Its energy hasn't been tested against measurement."], "structure": {"origin_choice": 2, "cell": {"a": 3.588, "c": 7.89}, "sites": [["Ta", "2c", 0.25, 0.25, 0.2622], ["Ge", "2a", 0.75, 0.25, 0], ["As", "2c", 0.25, 0.25, 0.6102]], "relaxed_in": "r²SCAN", "starting_structure": "a calculated one, made by putting other elements into a structure from the Materials Project or the Crystallography Open Database and relaxing it with the learned potential PET-OMat"}, "values": {"unscreened_plasma_energy_of_free_electrons_eV": 2.72, "least_unscreened_plasma_energy_over_polarisations_eV": 2.15, "polarisation_of_plasmon_and_onset": "across c", "lowest_plasmon_eV": 19.94, "interband_onset_eV": null, "reflectance_percent": {"450 nm": 49, "550 nm": 47, "633 nm": 48, "650 nm": 47}, "permittivity_at_633_nm": {"ε1": 19, "ε2": 17}, "interband_ε2": {"0.5 eV": 16, "0.75 eV": 7.3, "1 eV": 14, "1.25 eV": 17, "1.5 eV": 15, "2 eV": 18, "3 eV": 21, "5 eV": 20}, "colour_CIELAB": {"L*": 75, "a*": 1, "b*": -2, "C*": 2}, "sunlight_absorbed_by_an_opaque_piece_percent": 52, "daylight_through_a_10_nm_film_percent": 22, "width_of_hyperbolic_range_eV": 0.0, "absorption_of_a_small_sphere_in_water_um2_per_um3": {"400 to 700 nm": 6.9, "700 to 1350 nm": 3.2}, "mean_interband_ε2_from_800_to_2500_nm": 13}, "ground_state": {"method": "r²SCAN", "program": "dft", "energy_above_hull_meV_per_atom": 33, "magnetic_order": "none"}, "notes_on_the_results": {"notes": ["The free electrons' plasma energy is 2.72 eV (3.0 across c and 2.1 along c). The plasmon is given for light polarised across c, where the crystal conducts best. That polarisation's ε₁ first rises through zero at 0.68 eV, but with an ε₂ of 8.9 that is too damped to count as a plasmon. The lowest zero that is sharp, or has little loss, is the plasmon at 19.94 eV.", "Up to 8 eV, the mean ε₂ of the transitions between bands has a local peak of 24 at 4.2 eV. For light polarised across c, the ε₂ of the transitions between bands is already over 1 at 0.3 eV, the lowest energy that is looked at, so no onset is given. A clear window, in which it stays under 1 just above the plasmon, is looked for only where the plasmon lies under 5 eV.", "Between 0.5 and 5 eV, a small sphere of it in water absorbs with its most prominent peak at 0.66 eV, where its cross-section for each volume is 5.8 μm² per μm³ and ε is −2.3 + 9.4i for the polarisation that absorbs most. By 5 eV that cross-section has risen further, to 27. The sphere's plasmon needs ε₁ near −3.5 and a small ε₂.", "From 4.48 eV to 5.20 eV, ε₁ is negative for one polarisation and positive for another, and that is the widest of several such stretches. But to count as hyperbolic it has to be larger in size than ε₂ in both, and no such range is 0.05 eV wide. Within that stretch it comes nearest at 4.76 eV, where ε is 3.3 + 21i across c and −5.9 + 19i along c."]}, "run_times": {"this_property": ["r²SCAN single point with independent-particle optics (6 atoms, 576 k-points, 84 bands, k·p interpolation between the k-points): 40 s on 4 vCPUs (AMD EPYC)."]}}